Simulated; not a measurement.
{"formula": "Zr2Co2In", "space_group": "P4/mbm", "property": "vacancy", "of": {"defect": "Zr vacancy", "ends_as": "Co on Zr's site beside a vacancy of Co", "charge": 0}, "method": {"name": "r²SCAN supercell, relaxed in a fixed cell", "program": "dft", "known_error": "In 25 pure metals the vacancy's energy was 0.3 eV from the measured one on average and up to 1.1 eV off; no alloy or metallic compound was checked, and of magnetic compounds only two oxides, whose O vacancies were 0.3 and 0.9 eV too high."}, "notes": ["It is in an antiferromagnetic supercell of 60 atoms that repeats every 10.2 Å.", "In the compound the chemical potential of Zr is at most its element's, and wherever it is lower, the vacancy costs less by as much.", "The remaining notes are on the crystal's structure and ground state.", "r²SCAN puts the magnetic metals Cr, Fe and Co too low in energy beside many of their compounds, so one that has been made can seem unstable, most of all where that element is among its competing phases.", "r²SCAN can give a metal moments that are too large, or that the real one lacks, and can choose the wrong order."], "values": {"formation_energy_with_its_atom_put_in_its_element_eV": 3.39, "the_same_with_no_atom_moved_eV": 4.11, "element_as": "ω-Zr (space group P6/mmm, lower in r²SCAN than its usual form)", "change_of_net_moment_muB": 0.3}, "structure": {"cell": {"a": 7.23, "c": 3.336}, "sites": [["Zr", "4g", 0.1738, 0.6738, 0], ["Co", "4h", 0.3826, 0.8826, 0.5], ["In", "2b", 0, 0, 0.5]], "relaxed_in": "r²SCAN", "starting_structure": "a calculated one from the Materials Project"}, "ground_state": {"method": "r²SCAN", "program": "dft", "energy_above_hull_meV_per_atom": 1, "magnetic_order": "antiferromagnetic"}, "notes_on_the_results": {"notes": ["Relaxing moves the nearest atoms: 6 Co by 0.09 to 2.62 Å inwards; 4 In by 0.04 Å inwards. One Co atom moves into the empty site and leaves its own, so the defect is an antisite beside a vacancy of Co. The distances that shorten by 0.4 Å or more, to under 3.6 Å, are 1 Co–Co from 3.34 to 2.53 Å, 2 Co–Co from 5.28 to 2.63 Å, 2 Co–Co from 4.09 to 2.68 Å, 1 Co–Zr from 5.44 to 3.24 Å and 2 Co–In from 4.42 to 3.06 Å.", "A learned potential (PET-OMat) gave DFT its first guess. It also pushed the atoms around this vacancy to look for other minima, and the lowest that it reached in that way led DFT to the form that counts. Such a search can miss a still lower one. Also relaxed: the same site from its first guess, 0.55 eV higher (its largest move is Co's 0.13 Å). That comparison is only on the relaxation's coarser k-points."]}, "run_times": {"this_property": ["The learned potential PET-OMat, relaxations of a supercell with a vacancy (59 atoms, 1 defect position): 24 s on 16 vCPUs (AMD EPYC).", "r²SCAN relaxation in a fixed cell, 3 runs (16 k-points, spin-polarised): from 77 s (59 atoms, 5 steps) to 3.4 min (59 atoms, 6 steps) on 16 vCPUs (Intel Xeon), summing to 7.6 min.", "r²SCAN single point, 3 runs (spin-polarised): from 45 s (10 atoms, 882 k-points) to 6.2 min (59 atoms, 147 k-points) on 16 vCPUs, summing to 8.0 min.", "r²SCAN single point (10 atoms, 96 k-points, spin-polarised): 25 s on 4 vCPUs (Intel Xeon Platinum 8259CL).", "Together these used 4.3 vCPU-hours.", "Its runs, timed or not, include those on the perfect crystal, but not any shared ones behind its element's energy."]}}